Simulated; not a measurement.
{"formula": "Na3SiTe3", "space_group": "P2_1/c", "property": "orbital make-up of the electronic states", "method": {"name": "r²SCAN+rVV10, with Löwdin's projections of the states", "program": "our DFT code", "known_error": "In our tests on 61 crystals, our DFT code and VASP agreed within 0.05 eV on a centre and 1 point on a share nine times in ten, but another choice of orbitals often changes a share by 10 to 60% of itself, and typically moves a centre by 0.1 eV, or by 0.3 for an early metal's d and 0.7 for a metal's p."}, "notes": ["Our DFT code projects the states on free atoms' orbitals, made orthogonal by Löwdin's method, and our own script averages over energy, so counts and shares are approximate.", "A shell's centre is the mean energy of the middle 80% of its filled states, over all its element's atoms, and its marks are the means around their 10% and 90% points. Its count includes its share of the bonds, so a formally empty shell has one too.", "Energies are from the valence-band top, and states are counted down to −17 eV. A shell may have gaps between its marks, so its centre is a mean and needn't be a level. Weight in a distant band can pull a mark far out, and the centre too.", "The shares of the highest filled and the lowest empty state are means over any states that are degenerate with them. Those within 0.3 eV can differ, since a flatter band nearby can outweigh that state.", "These states are calculated without spin–orbit coupling, which would split Te 5p.", "The remaining notes are on the crystal's structure and ground state.", "The gap in r²SCAN+rVV10 is typically 20 to 30% too narrow, by our tests."], "caution": "Some of these results are doubtful; see the notes after them.", "values": {"filled_shells": {"Si 3p": {"electrons_per_atom": 2.6, "centre_eV": null, "lower_mark_eV": null, "upper_mark_eV": -1.5}, "Te 5s": {"electrons_per_atom": 1.8, "centre_eV": -10.13, "lower_mark_eV": -11.4, "upper_mark_eV": -6.4}, "Te 5p": {"electrons_per_atom": 4.8, "centre_eV": -1.46, "lower_mark_eV": -3.7, "upper_mark_eV": -0.3}}, "shares_within_0.3_eV_of_the_valence_band_top_percent": {"Te 5p": 95, "Si 3p": 2, "the rest": 3}, "shares_within_0.3_eV_of_the_conduction_band_bottom_percent": {"Te 5p": 38, "Si 3p": 8, "Te 5s": 4, "the rest": 49}, "shares_of_the_highest_filled_state_percent": {"Te 5p": 99, "the rest": 1}, "shares_of_the_lowest_empty_state_percent": {"Te 5p": 36, "Te 5s": 6, "Si 3p": 4, "the rest": 54}}, "structure": {"cell": {"a": 8.765, "b": 12.671, "c": 8.837, "beta": 119.93}, "sites": [["Na", "4e", 0.0053, 0.1543, 0.4845], ["Na", "4e", 0.2284, 0.0601, 0.2049], ["Na", "4e", 0.4685, 0.7265, 0.7543], ["Si", "4e", 0.3527, 0.0088, 0.8863], ["Te", "4e", 0.165, 0.6242, 0.4287], ["Te", "4e", 0.2496, 0.1935, 0.8867], ["Te", "4e", 0.3472, 0.5265, 0.1042]], "relaxed_in": "r²SCAN+rVV10", "starting_structure": "a measured one from the Crystallography Open Database"}, "ground_state": {"method": "r²SCAN+rVV10", "program": "our DFT code", "energy_above_hull_meV_per_atom": 4, "magnetic_order": "none"}, "notes_on_the_results": {"notes": ["Part of Si 3p lies far down, among the s bands, which pull its lower mark down to −10.3 eV, and can pull its centre too, which comes out at −4.34 eV, so neither is given as a value.", "The rest of the states lies in shells that aren't named, such as most elements' outer s, or in no orbital, as between the atoms. At the conduction-band bottom it is so large that the named shells are a poor description. Most metals' empty p shells aren't projected on, so their neighbours' counts and shares take in part of that weight.", "The remaining notes are on the crystal's structure and ground state.", "Learned potentials relaxed some other structures of this formula and put them higher, and DFT didn't calculate them, so one may still be lower."]}, "run_times": {"this_property": ["Our DFT code, r²SCAN+rVV10 single point with density of states (28 atoms, 48 k-points, 320-point k-mesh for the density of states): 2.1 min on 16 vCPUs (AMD EPYC)."]}}